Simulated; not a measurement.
{"property": "binding of a point defect to a dislocation", "host": "AlAs", "host_structure": "zinc-blende", "dislocation": "90° Shockley partial", "burgers_vector": "1/6⟨112⟩, 2.32 Å long", "line": "⟨110⟩", "glide_plane": "{111}", "core": "As core", "form": "glide set, with the double-period reconstruction", "defect": "Al in place of As", "series": ["Substitutes for As, and its vacancy, at the 90° Shockley partial (As core; double period) in AlAs, by defect", "Al in place of As at the dislocations of AlAs, by dislocation"], "definition": "The defect's energy in the perfect crystal less that at its best place found at the core, each over the same cell without it, so that a positive value means attraction. The defect is defined by the atoms added and removed, and may take any shape. The main value has the Fermi level at the middle of each method's own gap, and on each side the charge that HSE06 makes stable there, among those found. The cores' own bands keep their filling.", "cell": "A periodic cell of 576 atoms, 16.1 Å long along the line, has two straight dislocations of opposite sign, joined by a ribbon of intrinsic stacking fault. Each lies 20 Å from the nearest other, and the cell was strained to cancel its mean stress, except along the line. The two cores are chemically unlike, and can carry opposite charges, which shifts each one's electrostatic potential. One dislocation takes the defect.", "method": "Plane-wave PAW DFT in our DFT code, at 0 K, with no vibrations or spin–orbit coupling. Every run has a cutoff of 330 eV (the middle of its fade, and below the program's default for many elements), with our DFT code's larger frozen core for As, and Gaussian smearing of 0.01 eV. r²SCAN relaxed the structures, at its own lattice. The values in HSE06 and a dielectric-dependent r²SCAN hybrid (12.1% exact exchange, which is 1/ε∞ in r²SCAN) are single points on those. Each supercell's energy follows our DFT code's search for lower electronic states, magnetic ones included. The reference is a perfect supercell of 576 atoms with the same length along the line. Forces are under 0.02 eV/Å, at the k-point (¼, ¼, ¼). Charged cells have Kumagai and Oba's correction, with r²SCAN's static permittivity (a mean of 10.3), and the two cells are aligned by the potential at the atoms farthest from the cores. A charge counts only where our own test finds its carriers bound to the defect, and not spread through the cell or along a core. A carrier that only a hybrid's own relaxation would trap is missed.", "search": "At the core the learned potential PET-MAD made 64 relaxations, from unlike sites and from random leaps. At each charge of the main search another learned potential relaxed 44 starts. DFT relaxed 40 structures: the lowest of those and some sites picked for their strain or bonding, and at other charges its own lowest and some with a bond opened, and some in or beside the form in which the clean core traps a pair of carriers. The perfect crystal was searched likewise, with 17 in DFT.", "known_errors": "This kind of calculation missed its small check against measurements. In Si, r²SCAN binds neutral O 44% and neutral B 90% more strongly than measured, and neutral Au 53% more weakly, though measurements average over sites. A weaker check of sites, mostly against images of nitride alloys, passed with 9 of 10: in eight cases in GaN, AlN and diamond (four from one experiment) r²SCAN puts the solute on the observed side of the core, as its size alone would, and in GaN it picks the dislocation that gathers more Al, but not the one that gathers more Mg. Binding energies in other hosts, and the charge levels, are unchecked. In 15 repeats, a cell with 1.8 times the atoms changed r²SCAN's binding by 0.025 eV (3%) on average, and by up to 0.08 eV (20%) for a charged dopant in GaAs. In 5, a longer line changed it by 0.016 eV (1%) on average. In 29 random cases, two searches from different seeds, one twice as wide and neither with exchanges of atoms, gave main values within 0.05 eV in 25. For a vacancy and an interstitial in SiC they differed by 0.6 and 0.7 eV (19 and 66%). In 6 cases the energy at some charge differed by over 0.1 eV, so the other charges and the levels are less sure. On 67 bindings in 14 semiconductors, r²SCAN in VASP differed by 0.024 eV (2%) on average, and at most by 0.18 eV (43%), for Cu in InP. That leaves out five in which VASP ended in another spin state, and those in which it gave no value. In 58 tests of r²SCAN, PBEsol and RPBE on small cells, these settings gave forces within 0.5% of those at 600 eV with the default cores.", "doubts": ["A charged defect's binding here includes the electrostatic potential of a charged line, which depends on the distance to the other core, and in a real crystal on its screening."], "charge": {"at_the_core": -1, "in_the_perfect_crystal": 0}, "binding_energy_eV": {"r²SCAN": 2.56, "HSE06": 2.5, "dielectric-dependent r²SCAN hybrid": 2.6}, "agreement": "All find attraction. They span 0.10 eV, or 4% of their mean size.", "by_charge": {"+2": {"r²SCAN at the core": "changes the other dislocation's bonds, probably by passing carriers to it", "r²SCAN in the perfect crystal": "4 Al at 2.65–3.07 Å, 2.0 μB, and metastable, as freeing carriers to a band gains 0.12 eV"}, "+1": {"r²SCAN at the core": "not calculated", "r²SCAN in the perfect crystal": "4 Al at 2.66 Å, 3.0 μB"}, "0": {"r²SCAN at the core": "2 As + 3 Al at 2.42–2.92 Å, 0.0 μB", "r²SCAN in the perfect crystal": "4 Al at 2.57–2.58 Å, 2.0 μB", "binding_eV": {"r²SCAN": 2.3, "HSE06": 2.35}}, "−1": {"r²SCAN at the core": "3 Al + 1 As at 2.46–2.67 Å, 1.0 μB", "r²SCAN in the perfect crystal": "4 Al at 2.49–2.52 Å, 1.0 μB", "binding_eV": {"r²SCAN": 2.62, "HSE06": 2.61}}, "−2": {"r²SCAN at the core": "3 Al + 2 As at 2.53–2.96 Å, 0.0 μB, but not stable while the clean core is neutral, so the core itself may hold these carriers", "r²SCAN in the perfect crystal": "4 Al at 2.44–2.45 Å, 0.0 μB"}, "−3": {"r²SCAN at the core": "3 Al + 2 As at 2.54–2.77 Å, 1.0 μB, but not stable while the clean core is neutral, so the core itself may hold these carriers", "r²SCAN in the perfect crystal": "not calculated"}}, "charge_levels": {"about": "Transitions between the charges that count, in eV above the perfect crystal's valence edge, so with no shallow, hydrogen-like ones. HSE06 has only the charges that r²SCAN makes stable, or nearly so, in or near its gap, at the core or in the crystal. The core's are given only within the window in which the clean core stays neutral, as judged by the clean array's bands and by opening a bond to trap two carriers. Here it's narrowed by a deeper trap, which separate runs found by relaxing a guest's charged form without the guest.", "r²SCAN": {"crystal's_gap": 1.81, "in_the_perfect_crystal": {"+1/0": 0.53, "0/−1": 0.97, "−1/−2": 1.45}, "window": [0.78, 0.96], "at_the_core": "none found", "binding_eV_with_the_Fermi_level_at_the_window's_ends": [2.44, 2.62]}, "HSE06": {"crystal's_gap": 2.09, "in_the_perfect_crystal": {"+2/+1": 0.05, "+1/0": 0.76, "0/−1": 1.15, "−1/−2": 1.6}, "window": [0.77, 1.23], "at_the_core": {"0/−1": 0.9}, "binding_eV_with_the_Fermi_level_at_the_window's_ends": [2.35, 2.61]}}, "by_place": {"about": "r²SCAN's binding at each unlike place that it relaxed, with the charge 0 there and in the perfect crystal. It leaves out 5 where the defect didn't hold that charge or the other dislocation changed, which may be lower.", "columns": ["x from the core's middle (Å)", "y", "the clean site's volume (% over the crystal's)", "nearest atoms", "binding (eV)"], "rows": [[1.1, -0.6, 2.0, "2 As + 3 Al at 2.42–2.92 Å, with 0 μB, for 2 in the crystal", 2.3], [0.1, 3.0, 6.3, "4 Al at 2.55–2.69 Å, with 0 μB, for 2 in the crystal", 0.91], [-2.2, -3.9, -6.1, "4 Al at 2.45–2.64 Å, with 0 μB, for 2 in the crystal", 0.12], [-9.1, 9.6, 0.1, "4 Al at 2.55–2.60 Å", 0.02, "between the dislocations"]]}, "structures_in_r²SCAN": {"about": "Of the main states. Atoms are given in Å from the guest, with z along the line, and at the core y normal to {111}. The crystal's nearest neighbours are 2.46 Å apart. A Löwdin charge depends on its basis, and suits only a comparison of the two places.", "clean_core": {"period_ang": 8.03, "in_8.03_ang_of_line": {"rings_of_3_4_5_or_7_atoms": {"5": 4, "7": 8}, "atoms_without_their_four_usual_neighbours": {"As bonded to 3 Al and 1 As": 4}}, "shortest_and_longest_bonds_ang": {"Al–As": [2.39, 2.56], "As–As": [2.51, 2.51]}, "least_and_greatest_bond_angle_deg": [94, 133]}, "at_the_core": {"ang_from_the_core's_middle": 1.1, "side": "level with its middle", "clean_site's_Voronoi_volume_percent_over_the_crystal's": 2.0, "clean_site's_neighbours": {"Al": 3, "As": 1}, "electron's_potential_energy_at_the_clean_site_over_the_far_atoms'_eV": -1.09, "nearest_atoms": "3 Al + 1 As at 2.46–2.67 Å", "ang_off_its_site": 0.27, "host_atoms_that_moved_over_0.3_bonds": 0, "Lowdin_charge_e": -0.03, "moment_added_to_the_cell_muB": 1.0, "guest's_Hirshfeld_moment_muB": 0.24, "charge_correction_eV": 0.07, "atoms": ["Al 0.00 0.00 0.00", "Al -1.59 0.91 1.65", "As 2.29 0.02 0.91", "Al -0.09 0.95 -2.44", "Al -0.77 -2.41 -0.84", "As 0.25 -3.20 1.26", "Al 3.34 0.96 -1.06", "As -0.88 3.33 1.19", "Al 2.54 -2.39 1.08", "As 2.18 0.09 -3.04", "As -3.84 0.11 1.04", "Al -0.95 -2.40 3.28", "As -1.54 -0.03 3.95", "As 0.27 -3.30 -2.84"]}, "in_the_perfect_crystal": {"nearest_atoms": "4 Al at 2.57–2.58 Å", "ang_off_its_site": 0.01, "host_atoms_that_moved_over_0.3_bonds": 0, "Lowdin_charge_e": -0.16, "moment_added_to_the_cell_muB": 2.0, "guest's_Hirshfeld_moment_muB": 0.57, "relaxation_volume_from_the_cell's_pressure_ang3": 9.7, "atoms": ["Al 0.00 0.00 0.00", "Al 2.46 0.74 0.00", "Al -1.29 0.91 -2.03", "Al -1.29 0.91 2.03", "Al 0.11 -2.57 0.00", "As 2.31 3.23 0.00", "As -0.02 0.01 -3.98", "As -0.02 0.01 3.98", "As -2.28 -3.26 0.00", "As -1.19 3.35 -2.02", "As -1.19 3.35 2.02", "As 3.54 -0.03 -2.05", "As 1.20 -3.33 -2.05", "As 3.54 -0.03 2.05", "As 1.20 -3.33 2.05", "As -3.56 0.00 -2.02", "As -3.56 0.00 2.03"]}}, "run_times": ["r²SCAN relaxation of the host alone in the dipole's cell, with a search for lower electronic states, in our DFT code (576 atoms): 30 s on one H100.", "a search of a defect's sites and shapes, with the learned potential PET-MAD, 2 runs (576 atoms): 193 to 306 s each on 16 vCPUs (AMD EPYC, Intel Xeon).", "r²SCAN relaxation of the defect in the dipole's cell, with a search for lower electronic states, in our DFT code, 40 runs (576 atoms): 30 to 289 s each on one H100.", "relaxations with a learned potential, and not DFT, 10 runs (576 atoms): 5 to 13 s each on one shared H100.", "r²SCAN relaxation of the host after the guest has left, in the dipole's cell, with a search for lower electronic states, in our DFT code, 5 runs (576 atoms): 30 to 234 s each on one H100.", "HSE06 single point of the defect in the dipole's cell, with a search for lower electronic states, in our DFT code, 4 runs (576 atoms): 49 to 52 s each on one H100.", "HSE06 single point of the host alone in the dipole's cell, with a search for lower electronic states, in our DFT code (576 atoms): 49 s on one H100.", "r²SCAN relaxation of carriers that the clean core traps, in the dipole's cell, with a search for lower electronic states, in our DFT code, 2 runs (576 atoms): 32 to 213 s each on one H100.", "HSE06 single point of carriers that the clean core traps, in the dipole's cell, with a search for lower electronic states, in our DFT code (576 atoms): 50 s on one H100.", "dielectric-dependent r²SCAN hybrid single point of the defect in the dipole's cell, with a search for lower electronic states, in our DFT code (576 atoms): 74 s on one H100.", "dielectric-dependent r²SCAN hybrid single point of the host alone in the dipole's cell, with a search for lower electronic states, in our DFT code (576 atoms): 77 s on one H100.", "r²SCAN relaxation of the host alone in the perfect supercell, with a search for lower electronic states, in our DFT code (576 atoms): 24 s on one H100.", "r²SCAN relaxation of the defect in the perfect supercell, with a search for lower electronic states, in our DFT code, 17 runs (576 atoms): 29 to 312 s each on one H100.", "HSE06 single point of the defect in the perfect supercell, with a search for lower electronic states, in our DFT code, 5 runs (576 atoms): 49 to 63 s each on one H100.", "HSE06 single point of the host alone in the perfect supercell, with a search for lower electronic states, in our DFT code (576 atoms): 50 s on one H100.", "dielectric-dependent r²SCAN hybrid single point of the defect in the perfect supercell, with a search for lower electronic states, in our DFT code (576 atoms): 76 s on one H100.", "dielectric-dependent r²SCAN hybrid single point of the host alone in the perfect supercell, with a search for lower electronic states, in our DFT code (576 atoms): 72 s on one H100."]}